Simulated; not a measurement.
{"formula": "MgFeAlO4", "space_group": "P4_122", "property": "effective masses", "method": {"name": "r²SCAN+U without spin–orbit coupling or phonons, as the bare bands' conductivity masses, averaged over each edge's carriers at 300 K", "program": "The DFT code and BoltzTraP2 26.3.1"}, "notes": ["A carrier's mass is the harmonic mean over directions.", "The distance to the next band is the least at one k-point, among the states within 0.1 eV of the edge.", "The masses are averaged over magnetic domains.", "The moments are held in their order, which a real crystal may have lost at 300 K. Another order, even of nearly the same energy, can halve or double a heavy mass.", "Values are capped at 50 mₑ. A heavier mass is only rough, and the interpolation's noise can make it far too light.", "These masses can depend strongly on the U, and with the same U two codes differed by a quarter in one of our tests. Real carriers in such a crystal may hop as small polarons, which are left out.", "The remaining notes are on the crystal's structure and ground state.", "In our tests on oxides, the gap in r²SCAN with a U missed measured ones by 0.5 eV on average, and was about as often too wide as too narrow.", "r²SCAN+U can choose the wrong magnetic order, or give one to a crystal that really has none."], "caution": "Some of these results are doubtful; see the notes after them.", "structure": {"cell": {"a": 5.823, "c": 8.172}, "sites": [["Mg", "4a", 0, 0.2509, 0], ["Fe", "4c", 0.2522, 0.2522, 0.375], ["Al", "4b", 0.5, 0.2506, 0], ["O", "8d", 0.0231, 0.266, 0.7481], ["O", "8d", 0.2654, 0.4846, 0.9834]], "relaxed_in": "r²SCAN+U (U = 2.5 eV on Fe)", "starting_structure": "a calculated one from the Open Quantum Materials Database"}, "values": {"electron_mass_mₑ": 24, "electron_masses_by_direction_mₑ": {"in the ab plane": 16, "along c": "over 50"}, "electron_density_of_states_mass_mₑ": 19, "effective_density_of_conduction_states_at_300_K_per_cm3": 2.1e+21, "conduction_bottom_at": "Γ", "distance_to_the_next_conduction_band_of_its_spin_eV": 0.0, "hole_mass_mₑ": 2.4, "hole_masses_by_direction_mₑ": {"in the ab plane": 1.8, "along c": 7.3}, "hole_density_of_states_mass_mₑ": 6.3, "effective_density_of_valence_states_at_300_K_per_cm3": 3.9e+20, "valence_top_at": "X", "distance_to_the_next_valence_band_of_its_spin_eV": 0.02}, "ground_state": {"method": "r²SCAN+U", "program": "dft", "energy_above_hull_meV_per_atom": 16, "magnetic_order": "antiferromagnetic"}, "notes_on_the_results": {"notes": ["Electrons, whose edge lies at Γ: 16.5 mₑ in the ab plane and 280 along c, with a harmonic mean of 24.1. Their density-of-states mass, with all bands and valleys, is 19.3 mₑ. At the edge's own wavevector, the next band of its spin lies 0.03 eV higher. Among the states within 0.1 eV of the edge, that vertical distance falls to zero.", "The valence band comes within 0.02 eV of its top at Γ too."], "on_the_method": {"known_error": "We have no test on magnets or on bands as narrow as its electrons', whose masses depend strongly on the functional and the U, and whose real carriers often hop as small polarons."}}, "run_times": {"this_property": ["r²SCAN+U single point with band energies, 5 runs (28 atoms, 150 k-points, spin-polarised): from 58 s (bands at 72 k-points) to 2.8 min (bands at 320 k-points) on 16 vCPUs (AMD EPYC), summing to 9.7 min.", "BoltzTraP2, band interpolation and Boltzmann transport (28 atoms, 28 bands, 573 irreducible k-points): 18 s on 4 vCPUs (Intel Xeon).", "Together these used 2.6 vCPU-hours."]}}